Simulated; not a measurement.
{"formula": "LuMn2", "space_group": "Cmcm", "property": "Bader charges", "method": {"name": "r²SCAN, with Bader's analysis of the density", "program": "our DFT code", "known_error": "In our tests on over 100 crystals, our DFT code's and VASP's mean charges of an element differed by 0.01 e in the median, and by about 0.3 e at most, in perchlorates, where our DFT code's match a calculation with all the electrons."}, "notes": ["A Bader charge is not an oxidation state: in a salt it's usually smaller, and in an alloy it also counts how the atoms share the space.", "Our own script averages the atoms' charges, and gives any maximum of the density on a bond between two like atoms of a non-metal or metalloid to those atoms.", "Electrons between the atoms, as in an electride, count as an atom's unless the density has a maximum there.", "The remaining notes are on the crystal's structure and ground state.", "r²SCAN can give a metal moments that are too large, or that the real one lacks, and can choose the wrong order.", "r²SCAN's large moments on Mn made several metals' volumes over 5% too large in our tests."], "caution": "The crystal's structure or ground state is in some doubt; see the notes after the results.", "values": {"mean_charges_e": {"Lu": 1.3, "Mn": -0.65}, "mean_basin_volumes_Å3": {"Lu": 16.4, "Mn": 19.2}}, "structure": {"cell": {"a": 5.422, "b": 9.24, "c": 8.752}, "sites": [["Lu", "8f", 0, 0.33, 0.0635], ["Mn", "4a", 0, 0, 0], ["Mn", "4c", 0, 0.8156, 0.25], ["Mn", "8g", 0.2494, 0.0704, 0.25]], "relaxed_in": "r²SCAN", "starting_structure": "a calculated one from the Materials Project"}, "ground_state": {"method": "r²SCAN", "program": "our DFT code", "energy_above_hull_meV_per_atom": 15, "magnetic_order": "ferrimagnetic"}, "notes_on_the_results": {"notes": ["The remaining notes are on the crystal's structure and ground state.", "The crystal's relaxation began in space group P6_3/mmc with 12 atoms in the primitive cell, and didn't keep that symmetry.", "The crystal lies 15 meV per atom above another structure of this formula, one built by analogy with a form of LuFe₂, in space group Fd-3m.", "Its opposed Mn moments are equal, as in an antiferromagnet, and it counts as ferrimagnetic only because no symmetry relates their sites.", "A non-collinear magnetic order, of which none was calculated, is likely to be lower."]}, "run_times": {"this_property": ["Our DFT code, r²SCAN single point with Bader charges (12 atoms, 600 k-points, spin-polarised): 1.9 min on 16 vCPUs (AMD EPYC)."]}}